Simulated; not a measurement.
{"formula": "BaCa2P2", "space_group": "P-3m1", "property": "refractive index and optical absorption", "method": {"name": "r²SCAN+rVV10 by independent particles, moved to HSE06's gap, without excitons, local fields, phonons or spin–orbit coupling", "program": "dft", "known_error": "In our tests on 54 crystals with direct gaps over 1.2 eV, it missed the refractive index measured below the gap by 3% on average, while Abbe numbers were about a quarter too high, and absorption near the edge was often only half the measured."}, "notes": ["The onsets share the error of HSE06's gap. In our tests on 150 semiconductors to which it gave 1 to 4 eV, HSE06 missed the measured gap by 0.3 eV on average, and was up to about 1 eV too narrow in ionic ones.", "The remaining notes are on the crystal's structure and ground state.", "The gap in r²SCAN+rVV10 is typically 20 to 30% too narrow, by our tests."], "values": {"refractive_index_at_long_wavelengths": 2.48, "electronic_permittivity": 6.16, "refractive_index_at_589_nm": 2.85, "refractive_index_at_589_nm_by_polarisation": {"across c": 2.87, "along c": 2.82}, "birefringence_at_long_wavelengths": 0.037, "birefringence_at_589_nm": 0.05, "abbe_number": null, "onset_of_direct_absorption_at_1_per_μm_eV": 2.25, "onset_above_band_gap_eV": 0.09, "onset_of_direct_absorption_at_10_per_μm_eV": 2.72, "direct_absorption_at_589_nm_per_μm": 0, "efficiency_of_an_ideal_solar_cell_0.5_μm_thick_by_direct_absorption_percent": 16.4}, "structure": {"cell": {"a": 4.752, "c": 7.807}, "sites": [["Ba", "1a", 0, 0, 0], ["Ca", "2d", "1/3", "2/3", 0.3622], ["P", "2d", "1/3", "2/3", 0.7418]], "relaxed_in": "r²SCAN+rVV10", "starting_structure": "a calculated one, made by putting other elements into a structure from the Materials Project or the Crystallography Open Database and relaxing it with the learned potential PET-OMat"}, "ground_state": {"method": "r²SCAN+rVV10", "program": "dft", "energy_above_hull_meV_per_atom": 0, "magnetic_order": "none"}, "notes_on_the_results": {"notes": ["Every transition is moved up by 0.48 eV, which makes the least direct gap 2.25 eV, as in HSE06. The band gap in HSE06 is 2.16 eV, and without phonons nothing is absorbed between the two.", "The transition across r²SCAN+rVV10's least direct gap, at M, is allowed: its Kane energy 2|p|²/m is 1.02 eV, as a mean over polarisations (1.5 across c and 0.00 along c).", "Some polarisation reaches 1 per μm at 2.25 eV, and at 2.55 eV all of them do, a spread of 0.30 eV. By axis, it is first reached at 2.25 eV across c and 2.55 eV along c.", "Up to 9 eV, the mean ε₂, smoothed, has peaks of 8.8 at 4.3 eV and 8.4 at 5.0 eV.", "The mean index rises by 0.3074 from 656 to 486 nm, for an Abbe number of 6.0, which doesn't count, since the crystal absorbs at or near those wavelengths.", "Sunlight (AM1.5G) offers 11.3 mA/cm² above the band gap of 2.16 eV, of which a film 500 nm thick on a mirror, with no reflection at its front, absorbs 9.6 by direct transitions. With only the radiative loss of a perfect absorber with that gap, a film's efficiency would be 16.4%."]}, "run_times": {"this_property": ["HSE06 single point with band energies (5 atoms, 75 k-points, bands at 6 k-points): 9 s on 16 vCPUs (AMD EPYC).", "r²SCAN+rVV10 single point with independent-particle optics, 2 runs (5 atoms, 144 k-points): 11 s (1 k-point for the optics, 26 empty bands) and 3.9 min (43 empty bands) on 4 vCPUs (AMD EPYC).", "Together these used 19 vCPU-minutes."]}}